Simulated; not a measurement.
{"formula": "TaVO5", "space_group": "P2_1/c", "property": "point defect", "of": {"defect": "interstitial H"}, "method": {"name": "r²SCAN supercell at one k-point, searched from several starting structures in PBEsol, corrected for its size, and set against HSE06's band edges", "program": "VASP 6.6.1, with our DFT code for the band edges and the permittivity, and pydefect 0.10.1 for the correction", "known_error": "This sort of defect wasn't checked systematically, but donors' levels deeper than 0.1 eV were 0.4 eV from measured ones on average, and anion vacancies' 0.6 eV; formation energies were 0.5 eV off for Schottky and Frenkel pairs, nearly all in halides, and a like calculation of neutral oxygen vacancies was 0.8 eV off."}, "notes": ["Charges from +1 to −1 were calculated, in a supercell of 112 atoms whose images lie 11.1 Å apart. There, at one mean-value k-point, away from Γ, VASP relaxed eleven defect structures with PBEsol, and then, with r²SCAN, the best at each charge that the defect held. A relaxation stops, often at its first step in the second functional, once it is predicted to gain under 4 meV more in the first or 8 meV in the second, and that gain is counted. One that runs out of steps may have up to 50 meV left. The size correction (after Kumagai and Oba) uses a static permittivity of 25 to 44 by axis.", "Only its likeliest places were calculated, so a lower one may have been missed. Only the nearest neighbours are listed, so longer bonds may be left out. In such a compound of Ta and V, HSE06's gap may be too wide as well as too narrow, and the levels' depths err with it. The edges' error also passes into the formation energies of charged states, and of those with a shallow or localised carrier.", "The remaining notes are on the crystal's structure and ground state.", "In our tests on thirteen oxides of pentavalent V, the gap in r²SCAN was from 13% narrower than the measured one to 30% wider, and more often wider."], "caution": "Some of these results are doubtful; see the notes after them.", "structure": {"cell": {"a": 13.778, "b": 5.53, "c": 13.901, "beta": 120.34}, "sites": [["Ta", "4e", 0.0587, 0.2472, 0.3578], ["Ta", "4e", 0.4413, 0.7486, 0.7991], ["V", "4e", 0.1544, 0.7406, 0.562], ["V", "4e", 0.3457, 0.2424, 0.9076], ["O", "4e", 0.0054, 0.5197, 0.2604], ["O", "4e", 0.0768, 0.7452, 0.1268], ["O", "4e", 0.1194, 0.5251, 0.9724], ["O", "4e", 0.128, 0.0237, 0.9925], ["O", "4e", 0.2045, 0.248, 0.3654], ["O", "4e", 0.2953, 0.7425, 0.1611], ["O", "4e", 0.3749, 0.522, 0.3669], ["O", "4e", 0.378, 0.0234, 0.3509], ["O", "4e", 0.423, 0.2371, 0.5499], ["O", "4e", 0.4971, 0.0192, 0.757]], "relaxed_in": "r²SCAN", "starting_structure": "a calculated one from the Materials Project"}, "values": {"host_band_gap_eV": 3.6, "stable_charges": [1, 0], "further_charges_may_be_stable": true, "transition_levels": [{"charges": "+1/0", "above_valence_band_eV": 3.19, "below_conduction_band_eV": 0.41, "kind": "electron localised at the defect"}], "formation_energy_with_fermi_level_at_valence_band_top_eV": {"+1": -2.51, "0": 0.68}, "formation_energy_with_fermi_level_in_mid_gap_eV": -0.71, "growth_for_these_energies": {"favours_the_defect": "most", "chemical_potentials_from_elements_at_0_K_eV": {"H": -0.71}, "in_equilibrium_with": ["H₂ gas at 1000 K and 1 bar"]}, "unpaired_electrons": {"+1": 0, "0": 1}, "capture_of_a_carrier": {"charge_before": 0, "captures": "hole", "zero_phonon_line_eV": 3.19, "relaxation_energy_eV": 0.91, "mean_phonon_energy_meV": 102, "huang_rhys_factor": 9.0, "classical_barrier_to_nonradiative_capture_eV": 1.42, "emission_peak_if_radiative_eV": 2.28, "emission_width_at_300_K_eV": 0.73}}, "ground_state": {"method": "r²SCAN", "program": "our DFT code", "energy_above_hull_meV_per_atom": 0, "magnetic_order": "none"}, "notes_on_the_results": {"notes": ["Aligned by the mean electrostatic potential, HSE06's valence-band top lies 0.67 eV below r²SCAN's, and its conduction-band bottom 0.35 eV above r²SCAN's, whose gap is 2.58 eV with the supercell's settings. These values leave out spin–orbit coupling, which hardly changes the ground state's gap. Unless it is said below, a deep level stays put while those edges move, so its depth changes by that edge's shift.", "At the level (+1/0) the electron is localised on a single V (one with 4 O neighbours). Its energy is taken from the orbital that it fills, in the distorted cell with that orbital empty, since r²SCAN would spread it out, and moves with the conduction-band bottom from r²SCAN to HSE06. It isn't known whether the defect can turn negative, since no starting structure put a second electron into the first one's distortion.", "At a charge of +1, it has 1 O at 0.97 Å. At a charge of 0 the defect has the localised electron. 69% of its orbital is on one V. The V's 4 bonds to O, of 1.70 to 1.74 Å, lengthen by between 0.03 and 0.06 Å.", "At a charge of 0 the defect can capture a hole from the valence-band top, which frees 3.19 eV. The atoms then move, by 1.9 amu^½ Å in mass-weighted distance, and give 0.91 eV to phonons, so the emission peaks at 2.28 eV. Of that relaxation, 0.31 eV is the correction for the cell's size, mostly for the ions' polarisation beyond it. The motion and its forces are only those within the cell. By the forces that set off that motion, the phonons' mean energy is 102 meV, and so the Huang–Rhys factor is 9.0. That makes the band 0.72 eV wide at half its height in the cold, and 0.73 eV at 300 K. The two states' parabolas cross 1.4 eV up, which is the classical barrier to capture without light. Any error in HSE06's gap passes into these energies. Stiff modes rule the phonons' mean energy, so the Huang–Rhys factor is a lower bound. The hole is taken from its band's edge, though by this method it first traps itself in this crystal, by 0.56 eV, which would lower the zero-phonon line by as much. In our tests in GaN, this method's emission peaks were 0.15 to 0.9 eV too low.", "By this method an electron also traps itself in the perfect crystal, by 0.20 eV, so no more than the rest of its depth binds it to the defect.", "With the Fermi level at the valence-band top, the formation energy is 5.70 eV at a charge of −1. By these runs that charge is never stable, and in a larger cell the defect may not keep it.", "H₂ is taken as no richer than at 1000 K and 1 bar, and all else is at 0 K. Steam and hydrogen's other gaseous compounds are counted only as solids at 0 K, so in a crystal that hydrogen reduces easily the true formation energy is higher. With the Fermi level less than 2.51 eV above the valence-band top its energy is below zero, so it would form until it had pushed the Fermi level back."]}, "run_times": {"this_property": ["Our DFT code, HSE06 single point (56 atoms, 8 k-points): 3.6 min on 32 vCPUs (AMD EPYC).", "Our DFT code, r²SCAN single point with band energies (56 atoms, 30 k-points, bands at 4 k-points): 22 s on 16 vCPUs (AMD EPYC).", "Our DFT code, r²SCAN DFPT Γ-point phonons, permittivity and Born charges with their ground state (56 atoms, 16 k-points, further k-points of its own for the field's response): 8.1 min on 16 vCPUs (AMD EPYC).", "pydefect, finite-size charge corrections, 18 runs: 2 to 5 s each on 4 vCPUs, summing to 49 s.", "Its runs, timed or not, include those on the perfect crystal, and any on an element, but not those behind its hull of competing phases."]}}